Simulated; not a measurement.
{"formula": "Ca3ThZr2N6", "space_group": "C2/m", "property": "spin–orbit splittings at the band edges", "method": {"name": "r²SCAN with spin–orbit coupling", "program": "dft", "known_error": "In our tests on 11 semiconductors with no atom heavier than tellurium, r²SCAN's split-off energies were typically 5% under the measured ones (in Carrier and Wei, arXiv:cond-mat/0403409), while its gaps are usually too narrow, and its spin splittings have had only one test against measurement (Sakano et al., arXiv:1205.3005)."}, "notes": ["The bands, and so the gap, were made self-consistent with spin–orbit coupling, with no atom moved.", "The crystal has an inversion, which with time reversal keeps every level twofold, so no band's spins are split.", "Coordinates of k are in the reciprocal axes of the conventional cell.", "The remaining notes are on the crystal's structure and ground state.", "The gap in r²SCAN is typically 20 to 30% too narrow, by our tests."], "structure": {"cell": {"a": 5.95, "b": 10.309, "c": 5.986, "beta": 109.29}, "sites": [["Ca", "2a", 0, 0, 0], ["Ca", "4g", 0, 0.3293, 0], ["Th", "2d", 0, 0.5, 0.5], ["Zr", "4h", 0, 0.1664, 0.5], ["N", "4i", 0.2208, 0, 0.7182], ["N", "8j", 0.2478, 0.3244, 0.7166]], "relaxed_in": "r²SCAN", "starting_structure": "a calculated one from the Alexandria database"}, "values": {"r²SCAN_gap_without_the_coupling_eV": 1.21, "r²SCAN_gap_with_the_coupling_eV": 1.15, "valence_top_at": "Γ", "conduction_bottom_at": "zone-boundary point k = (0, 1, 0)", "valence_split_off_energy_eV": 0.14, "valence_spin_splitting_meV": 0, "valence_spin_splitting_coefficient_α_eV_Å": 0, "conduction_spin_splitting_meV": 0, "conduction_spin_splitting_coefficient_α_eV_Å": 0}, "ground_state": {"method": "r²SCAN", "program": "dft", "energy_above_hull_meV_per_atom": 43, "magnetic_order": "none"}, "notes_on_the_results": {"notes": ["Without the coupling, the valence edge at Γ has three levels within 104 meV. With it, the second pair of levels there lies 103 meV lower than the first, and the third 212 meV lower. That fits one threefold level which the crystal field has split, with a split-off energy of 140 meV, though the levels' orbitals weren't examined.", "Without the coupling, the conduction edge isn't a threefold level that lies clear of the other bands, so it gets no split-off energy."]}, "run_times": {"this_property": ["r²SCAN+SOC single point with band energies (12 atoms, 60 k-points, with a search for the band edges over many further k-points): 9 s on 16 vCPUs (AMD EPYC)."]}}